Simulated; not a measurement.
{"step": "Rh(EtCp)* → Rh* + (EtCp)*", "abbreviations": {"EtCp": "ethylcyclopentadienyl, C7H9"}, "face": "Rh(211)", "about": "Part of a network of reactions for the thermal atomic layer deposition of Rh on itself. The slab was cut from the crystal at rev-vdW-DF2's lattice (a = 3.811 Å), and is 8.4 Å thick, with its lowest 50% of atoms held. It has (111) terraces three atoms wide, between (100) steps. In rev-vdW-DF2's tests of this slab with Cl, CO and an adatom, a finer k-mesh than the energies' moved an energy of adsorption by up to 0.02 eV (1.3%), a wider cell (where the site was the same) by 0.006 eV (0.4%), and more held layers by 0.03 eV (1.7%), where the percentages are of those energies' mean size. The clean slab has no moment in rev-vdW-DF2, but r²SCAN+rVV10 has a magnetic state that is 2 meV an atom lower, which isn't used.", "method": "Plane-wave PAW DFT in our DFT code. rev-vdW-DF2 made the structures and vibrations, from starts that learned potentials proposed, and r²SCAN+rVV10, optB88-vdW and RPBE are single points on those structures. optB88-vdW is close kin to rev-vdW-DF2, so their agreement shows little, and RPBE has no dispersion, so it binds large fragments too weakly. A star marks what is adsorbed. Each fragment is alone in its cell on a clean face, where a film that grows is crowded and rough. Energies are electronic, with no zero-point energy unless they say so. The slab is Rh72, with its lowest 36 atoms held, in a cell of 1.07 nm² by 27.5 Å, with a dipole correction. Its k-mesh is 2×2 shifted for structures and 3×3 for energies, which are extrapolated from a Gaussian smearing of 0.2 eV. Each energy had a search for lower electronic states. rev-vdW-DF2's also tested for a magnet, and the other methods have spin only where it found one. Wavenumbers are with the slab held still, so by the reduced mass the stretch of a bond to one of its atoms is too low, by up to about half where that atom is much the lighter. Reactants and products are each at their lowest found, and apart, from runs that aren't among those timed here. Atoms count as bonded within 1.22 times the sum of their covalent radii plus 0.1 Å, and hollows of different stacking aren't told apart.", "search": "The learned potential PET-MAD began 32 scans, and refined the lowest, which it also tried at 24 other places. Another learned potential climbed from 32 copies of the lowest tops. DFT tried 2 of the lowest paths, and a lower one may exist. Moves between sites and conformers are taken to be faster than the step. One calculator jumped between all these structures, which is the likely cause of any warning on its trajectory's energy.", "known_errors": ["Against 15 barriers of small molecules on Ru, Rh, Ir and NiAl, derived from measurements (three are those of functionals that match molecular beams, one of them RPBE), the mean absolute error was 0.41 eV (46% of the mean size) in rev-vdW-DF2, 0.50 (55%) in r²SCAN+rVV10, 0.35 (39%) in optB88-vdW and 0.16 (18%) in RPBE. On average rev-vdW-DF2 put the 7 from the gas 0.56 eV (77%) too low, the 5 splittings on the surface 0.29 eV (31%) too low and the 3 recombinations 0.28 eV (22%) too high. In rev-vdW-DF2, 29 differences between them of over 0.2 eV (0.87 on average) were 58% off, and 86% had the right sign. So rev-vdW-DF2 missed our pass mark (0.2 eV and 25%, with differences under 50% off and 85% right in sign). RPBE met it. Trends between faces are barely tested. No measured case had a halogen, a precursor or a large ligand, or was on Mo or a silicide.", "In all 26 whole reactions that were checked against tabulated enthalpies (of metal halides, carbonyls and RuO₄), all four methods put the way from the gaseous precursor to the film too far uphill, by a mean 1.6 to 1.9 eV a molecule (47% to 57% of the mean size). Their spread doesn't show this error, and how it's shared among the steps is unknown.", "A random 162 steps were searched again on PET-MAD alone, about three times as hard and from another seed. In rev-vdW-DF2 its top was over 0.1 eV lower (about 14% of a typical barrier) in 24, and that much higher in 11. Only 10 of the lower ones were converged saddles that lead to the products, and those were at most 0.5 eV lower.", "As a test of the program alone, VASP made r²SCAN+rVV10 single points on the same structures for 1099 steps of smaller fragments without spin. Its barriers differed from our DFT code's by a mean 0.004 eV (0.6% of their mean size), and by at most 0.03."], "outcome": "The top is a saddle that was converged on DFT's forces, with a negative curvature along its mode. DFT relaxations from its two sides gave the structures before and after it. Those could stop at 0.05 eV/Å, so either may be a shelf and no true minimum. The Rh–C distance is already 2.63 Å in the minimum before this saddle, which is past what counts as a bond. ", "top_above_the_reactants_eV": {"r²SCAN+rVV10": 0.62, "optB88-vdW": 0.55, "RPBE": 0.67}, "reaction_energy_eV": {"rev-vdW-DF2": 0.11, "r²SCAN+rVV10": 0.14, "optB88-vdW": 0.11, "RPBE": 0.12, "range": "0.03 eV, 25% of their mean size (0.03 eV without RPBE)", "signs": "agree"}, "rates": {"about": "By transition-state theory, at kT/h over the highest in free energy of the top and the two sides, with no tunnelling, diffusion or count of equivalent paths. Where two fragments meet, a constant is per site, and is to be multiplied by both coverages. The adsorbate's atoms vibrate harmonically on a rigid slab, with imaginary modes and those under 50 cm⁻¹ raised to that, which understates the entropy of what is loosely bound.", "°C": [200, 300, 400], "forward": {"rev-vdW-DF2_zero_point_change_to_the_top_eV": -0.03, "rev-vdW-DF2_prefactor_over_the_top_at_300_°C_per_s": "3.8e+12", "log10_rate_constant_per_s": {"rev-vdW-DF2": [6.5, 7.6, 8.4], "r²SCAN+rVV10": [6.2, 7.3, 8.1], "optB88-vdW": [7.0, 8.0, 8.7], "RPBE": [5.7, 6.9, 7.8], "range": [1.3, 1.1, 0.9], "range_without_RPBE": [0.8, 0.7, 0.6]}}, "backward": {"rev-vdW-DF2_zero_point_change_to_the_top_eV": -0.01, "rev-vdW-DF2_prefactor_over_the_top_at_300_°C_per_s": "4.2e+12", "log10_rate_constant_per_s": {"rev-vdW-DF2": [7.6, 8.5, 9.2], "r²SCAN+rVV10": [7.5, 8.5, 9.1], "optB88-vdW": [8.1, 8.9, 9.5], "RPBE": [6.9, 7.9, 8.6], "range": [1.2, 1.0, 0.9], "range_without_RPBE": [0.6, 0.4, 0.4]}}}, "in_rev-vdW-DF2": {"apart": {"Rh(EtCp)*": "Rh to 5 Rh; C to 1 Rh (×4)", "Rh*": "Rh to 5 Rh", "(EtCp)*": "C to 1 Rh (×5)"}, "along_the_path": {"before": {"eV_against_the_top_on_the_structures_mesh": -0.03, "parting_Rh1–C14_Å": 2.63, "bonded": "Rh to 5 Rh; C to 1 Rh (×5)"}, "top": {"eV_against_the_top_on_the_structures_mesh": 0.0, "parting_Rh1–C14_Å": 2.92, "bonded": "Rh to 5 Rh; C to 1 Rh (×4)"}, "after": {"eV_against_the_top_on_the_structures_mesh": -0.28, "parting_Rh1–C14_Å": 3.29, "bonded": "Rh to 5 Rh; C to 1 Rh (×5)"}}, "at_the_top": {"bonds_to_the_slab_Å": {"Rh1–Rh(s)": [2.52, 2.55, 2.61, 2.63, 2.64], "C10–Rh(s)": [2.17], "C12–Rh(s)": [2.19], "C14–Rh(s)": [2.16], "C16–Rh(s)": [2.18]}, "own_bonds_Å": {"C2–C6": 1.52, "C6–C9": 1.5, "C9–C10": 1.44, "C10–C12": 1.44, "C12–C14": 1.47, "C9–C16": 1.45, "C14–C16": 1.45}, "bader_charge_e": -0.11, "bader_charges_e": {"Rh1": -0.01, "C2": 0.01, "C6": 0.05, "C9": -0.04, "C10": -0.1, "C12": -0.09, "C14": -0.09, "C16": -0.09}, "work_function_eV": {"clean": 5.15, "with_it": 4.22}, "d_band_centre_of_the_bonded_atoms_when_clean_eV": -1.73, "largest_move_of_a_slab_atom_Å": 0.13, "wavenumbers_cm-1": "18i 58 97 112 118 119 132 175 194 212 265 318 359 415 570 580 591 734 753 757 763 801 837 873 946 971 976 1017 1032 1043 1152 1192 1227 1256 1274 1312 1343 1355 1382 1411 1420 1434 2866 2880 2894 2961 2964 3003 3098 3099 3117", "structure_Å": "Rh1 0.00 0.00 0.72; C2 -0.08 -7.29 2.52; H3 0.67 -7.29 3.32; H4 -0.78 -8.13 2.70; H5 0.43 -7.50 1.56; C6 -0.84 -5.97 2.45; H7 -1.68 -6.05 1.74; H8 -1.32 -5.77 3.43; C9 -0.01 -4.77 2.13; C10 1.43 -4.70 2.17; H11 2.07 -5.52 2.48; C12 1.83 -3.31 2.06; H13 2.82 -2.92 2.29; C14 0.60 -2.50 2.10; H15 0.59 -1.49 2.55; C16 -0.52 -3.41 2.12; H17 -1.53 -3.17 2.47; Rh(s) 1.15 -0.82 -1.40; Rh(s) -0.98 0.91 -1.41; Rh(s) 1.47 1.72 -0.66; Rh(s) -2.38 -0.81 0.02; Rh(s) -0.28 -2.55 0.13; Rh(s) 1.82 -4.25 0.08"}}, "notes_on_the_results": {"doubts": ["Rh(EtCp)* has a ring that lies on the slab, and holds its Rh by only one carbon, so it's well on the way to splitting."]}, "run_times": ["a search for a fragment's poses with the learned potential PET-MAD (89 atoms): 858 s on 16 vCPUs (AMD EPYC).", "a search for a step's saddles with the learned potential PET-MAD (89 atoms): 1,998 s on 16 vCPUs (AMD EPYC).", "rev-vdW-DF2 search for a saddle and its ends in our DFT code, with the learned potential PET-MAD choosing the steps, 3 runs (89 atoms): 344 to 3,155 s each on 16 vCPUs (AMD EPYC, Intel Xeon).", "rev-vdW-DF2 relaxation of a slab in our DFT code (72 atoms): 34 s on 16 vCPUs (AMD EPYC).", "rev-vdW-DF2 single point on a slab in our DFT code, with a search for lower electronic states, 3 runs (72 to 89 atoms): 21 to 426 s each on 16 vCPUs (AMD EPYC).", "r²SCAN+rVV10 single point on a slab in our DFT code, with a search for lower electronic states, 2 runs (72 to 89 atoms): 139 to 339 s each on 16 vCPUs (AMD EPYC, Intel Xeon).", "optB88-vdW single point on a slab in our DFT code, with a search for lower electronic states, 2 runs (72 to 89 atoms): 38 to 238 s each on 16 vCPUs (AMD EPYC, Intel Xeon).", "RPBE single point on a slab in our DFT code, with a search for lower electronic states, 2 runs (72 to 89 atoms): 29 to 56 s each on 16 vCPUs (AMD EPYC).", "searches for saddles and their ends with a learned potential, and not DFT (89 atoms): 16 s on one shared H100.", "rev-vdW-DF2 force constants of an adsorbate by finite differences in our DFT code, 3 runs (89 atoms): 909 to 1,503 s each on 16 vCPUs (AMD EPYC, Intel Xeon)."]}